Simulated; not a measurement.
{"formula": "Co2O3", "space_group": "R-3c", "property": "refractive index and optical absorption", "method": {"name": "r²SCAN+U by independent particles, moved to HSE06's gap, without excitons, local fields, phonons or spin–orbit coupling", "program": "dft"}, "notes": ["The onsets share the error of HSE06's gap. In our tests on eight compounds of Cr, Fe, Co or Ni without moments, HSE06's gap was always wider than the measured one, by 0.5 to 2.3 eV, about as much as it lay above plain r²SCAN's.", "Coordinates of k are in the reciprocal axes of the conventional cell.", "The remaining notes are on the crystal's structure and ground state.", "In a compound of low-spin Fe, Co or Ni without moments, the gap in r²SCAN+U can be too wide as well as too narrow."], "caution": "Some of these results are doubtful; see the notes after them.", "structure": {"cell": {"a": 4.767, "c": 12.938}, "sites": [["Co", "12c", 0, 0, 0.1528], ["O", "18e", 0.3028, 0, 0.25]], "relaxed_in": "r²SCAN+U (U = 2.3 eV on Co)", "starting_structure": "a calculated one from the Open Quantum Materials Database"}, "values": {"refractive_index_at_long_wavelengths": 2.65, "electronic_permittivity": 7.01, "refractive_index_at_589_nm": 2.81, "refractive_index_at_589_nm_by_polarisation": {"across c": 2.78, "along c": 2.87}, "birefringence_at_long_wavelengths": 0.07, "birefringence_at_589_nm": 0.091, "abbe_number": 13, "onset_of_direct_absorption_at_1_per_μm_eV": 3.73, "onset_above_band_gap_eV": 0.09, "onset_of_direct_absorption_at_10_per_μm_eV": 3.76, "direct_absorption_at_589_nm_per_μm": 0, "efficiency_of_an_ideal_solar_cell_0.5_μm_thick_by_direct_absorption_percent": 0.4}, "ground_state": {"method": "r²SCAN+U", "program": "dft", "energy_above_hull_meV_per_atom": 44, "magnetic_order": "none"}, "notes_on_the_results": {"notes": ["The shift to HSE06's gap, of 1.30 eV, is probably set by d or f levels. It would then be false for the other transitions, and this spectrum far from the real one.", "Every transition is moved up by 1.30 eV, which makes the least direct gap 3.73 eV, as in HSE06. The band gap in HSE06 is 3.64 eV, and without phonons nothing is absorbed between the two.", "The transition across r²SCAN+U's least direct gap, at a point near k = (0.07, 0.33, 0.85), is weak: its Kane energy 2|p|²/m is 0.17 eV, as a mean over polarisations (0.24 across c and 0.04 along c). No transition at that point up to 3.0 eV higher has a mean Kane energy of 1 eV. But absorption is strong just above that gap, so the transition across the least direct gap doesn't describe the edge.", "Up to 11 eV, the mean ε₂, smoothed by 0.1 eV, has peaks of 13 at 4.9 eV, 10 at 6.8 eV and 2.9 at 9.7 eV.", "If this gap lies between the filled and the empty d levels of Co, HSE06 may overstate it, since in pyrite it sets such levels over 1 eV farther apart than GW does (Zhang and Jiang, 2021, Front. Chem. 9, 747972). The onsets would then be too high, and the index too low."], "on_the_method": {"known_error": "In our test on pyrite, in which so large a shift was set by d levels, this method put the edge of absorption over 1 eV too high."}}, "run_times": {"this_property": ["HSE06 single point with band energies (10 atoms, 100 k-points, bands at 6 k-points): 10 s on 16 vCPUs (AMD EPYC).", "r²SCAN+U single point with independent-particle optics (10 atoms, 448 k-points, 95 bands, k·p interpolation between the k-points): 51 s on 4 vCPUs (AMD EPYC).", "r²SCAN+U single point with independent-particle optics (10 atoms, 448 k-points, 1 k-point for the optics, 34 empty bands): 17 s on 4 vCPUs (AMD EPYC).", "Together these used 7.2 vCPU-minutes."]}}